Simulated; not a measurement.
{"formula": "VO(PO4)", "space_group": "Cc", "property": "Seebeck coefficient against doping and temperature", "of": {"carriers": "holes"}, "method": {"name": "Boltzmann equation at a constant relaxation time, on HSE06's bands with spin–orbit coupling, as our own script fitted them to its levels and r²SCAN's", "program": "The DFT code and BoltzTraP2 26.3.1", "known_error": "In our only tests with gaps over 1 eV in r²SCAN, on three oxides and TiCoSb, whose gaps reach 2.2 eV, it fell short of all 14 measured coefficients, typically by a third."}, "notes": ["BoltzTraP2 interpolated the bands from 262 k-points that symmetry leaves distinct, and misses further points near the edges by about 1 meV.", "Each mass is that of one parabolic band with as many holes and the same conductivity or Seebeck coefficient.", "The values without an axis are for grains of all orientations side by side. In so low a symmetry the axes are the conductivity's principal ones, which are found anew at each doping and temperature.", "While one sign of carrier conducts, the coefficient depends on how the relaxation time changes with energy, and not on its length. The second set of values has scattering in proportion to the density of states, which in doped crystals missed measurements by more, nearly always falling short, and sometimes had the wrong sign.", "Doping only moves the Fermi level in the static crystal's bands, which is crude at 10²¹ per cm³. Phonon drag and polarons are left out, and whether the crystal can be so doped or so heated isn't calculated.", "The remaining notes are on the crystal's structure and ground state.", "In our tests on thirteen oxides of pentavalent V, the gap in r²SCAN was from 13% narrower than the measured one to 30% wider, and more often wider."], "caution": "Some of these results are doubtful; see the notes after them.", "structure": {"cell": {"a": 7.241, "b": 6.946, "c": 7.253, "beta": 116.2}, "sites": [["V", "4a", 0, 0.2308, 0], ["P", "4a", 0.2084, 0.3753, 0.7094], ["O", "4a", 0.0482, 0.4936, 0.0433], ["O", "4a", 0.0989, 0.2445, 0.7983], ["O", "4a", 0.1932, 0.1548, 0.1932], ["O", "4a", 0.3059, 0.2461, 0.6056], ["O", "4a", 0.3739, 0.4956, 0.8789]], "relaxed_in": "r²SCAN", "starting_structure": "a calculated one from the Materials Project"}, "values": {"net_doping_per_cm3": [1e+18, 1e+19, 1e+20, 1e+21], "seebeck_coefficient_microvolt_per_K": {"300 K": [718, 520, 324, 142], "600 K": [786, 588, 390, 193], "900 K": [818, 620, 421, 223]}, "seebeck_coefficient_with_scattering_by_density_of_states_microvolt_per_K": {"300 K": [649, 451, 257, 94], "600 K": [750, 552, 355, 169], "900 K": [796, 598, 400, 206]}, "seebeck_coefficient_by_axis_microvolt_per_K": {"best conducting": {"300 K": [722, 524, 329, 150], "600 K": [794, 596, 398, 201], "900 K": [823, 625, 426, 227]}, "second": {"300 K": [723, 525, 328, 145], "600 K": [787, 588, 390, 192], "900 K": [816, 618, 420, 220]}, "third": {"300 K": [698, 500, 303, 115], "600 K": [761, 563, 364, 168], "900 K": [803, 605, 407, 211]}}, "conductivity_over_relaxation_time_1e18_per_ohm_m_s": {"300 K": [0.0098, 0.098, 0.97, 8.8], "600 K": [0.0074, 0.074, 0.74, 6.8], "900 K": [0.0058, 0.058, 0.58, 5.4]}, "conductivity_over_relaxation_time_by_axis_1e18_per_ohm_m_s": {"best conducting": {"300 K": [0.013, 0.13, 1.3, 12], "600 K": [0.011, 0.11, 1.1, 10], "900 K": [0.0087, 0.087, 0.87, 8.2]}, "second": {"300 K": [0.011, 0.11, 1.1, 9.8], "600 K": [0.0082, 0.082, 0.81, 7.5], "900 K": [0.0064, 0.064, 0.64, 6.0]}, "third": {"300 K": [0.0054, 0.054, 0.53, 4.4], "600 K": [0.0034, 0.034, 0.33, 2.8], "900 K": [0.0024, 0.024, 0.24, 2.1]}}, "fermi_level_below_the_valence_band_top_eV": {"300 K": [-0.15, -0.09, -0.03, 0.05], "600 K": [-0.36, -0.24, -0.12, 0.01], "900 K": [-0.59, -0.41, -0.24, -0.05]}, "conductivity_mass_in_electron_masses": {"300 K": [2.9, 2.9, 2.9, 3.2], "600 K": [3.8, 3.8, 3.8, 4.1], "900 K": [4.8, 4.8, 4.9, 5.2]}, "seebeck_mass_in_electron_masses": {"300 K": [5.7, 5.7, 5.7, 5.7], "600 K": [4.8, 4.8, 4.8, 4.5], "900 K": [4.1, 4.1, 4.1, 3.9]}, "highest_power_factor_over_relaxation_time_1e10_W_per_m_K2_s": {"300 K": 18, "600 K": 25, "900 K": 27}, "doping_at_that_power_factor_per_cm3": {"300 K": 8e+20, "600 K": 1e+21, "900 K": 1e+21}, "seebeck_coefficient_at_that_power_factor_microvolt_per_K": {"300 K": 162, "600 K": 193, "900 K": 223}, "gap_of_these_bands_eV": 3.31}, "ground_state": {"method": "r²SCAN", "program": "dft", "energy_above_hull_meV_per_atom": 0, "magnetic_order": "none"}, "notes_on_the_results": {"notes": ["The bands are r²SCAN's, corrected by a fit to HSE06's own levels at 44 k-points. Near the edges the fit misses a point that is left out of it by about 2 meV, on average.", "The bands have a gap of 3.31 eV, against a gap of 2.03 eV in r²SCAN with spin–orbit coupling.", "Within 0.3 eV of their top, the valence bands have maxima at the zone-boundary point k = (0.5, 0.5, −0.5) (2 valleys), at Γ (one valley, 0.03 eV lower) and at the zone-boundary point k = (0, 0, 0.5) (one valley, 0.19 eV lower). Here k is in the reciprocal axes of the conventional cell. Valleys with a barrier of under 15 meV between them count as one.", "The highest power factor is sought among the dopings of 10¹⁷ to 10²¹ per cm³ that give the coefficient the carriers' own sign, and leave the Fermi level within 0.5 eV of the gap. At 600 and 900 K it is still rising at one of those limits."]}, "run_times": {"this_property": ["r²SCAN+SOC single point with band energies, 5 runs (14 atoms, 75 k-points): from 13 s (bands at 12 k-points) to 32 s (bands at 114 k-points) on 16 vCPUs (AMD EPYC), summing to 1.9 min.", "Gaussian-process model of a hybrid's correction to the bands, 3 runs: 2 to 3 s each on 4 vCPUs (AMD EPYC), summing to 7 s.", "HSE06+SOC single point with band energies, 2 runs (14 atoms, 30 k-points, light settings): 1.7 min (bands at 14 k-points) and 2.3 min (bands at 18 k-points) on 16 vCPUs (AMD EPYC).", "BoltzTraP2, band interpolation and Boltzmann transport (14 atoms, 18 bands, 262 irreducible k-points): 6 s on 4 vCPUs (AMD EPYC).", "BoltzTraP2, band interpolation and search for valleys (14 atoms, 18 bands, 262 irreducible k-points): 3 s on 4 vCPUs (AMD EPYC).", "Together these used 96 vCPU-minutes."]}}